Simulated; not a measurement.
{"formula": "SrP15", "space_group": "P-1", "property": "electric field gradients and quadrupole couplings", "method": {"name": "r²SCAN+rVV10", "program": "dft", "known_error": "In our tests on 74 crystals, 83 quadrupole couplings of various elements lay typically 10% from the measured ones, and within 25% four times in five, though small ones can be far off."}, "notes": ["The gradients are for atoms at rest. Vzz is the tensor's principal value of largest size. A coupling is the size of eQVzz/h, for the isotope's tabulated quadrupole moment Q (Stone, IAEA, INDC(NDS)-0833, 2021). A site's number counts its element's sites in the structure's order."], "caution": "Some of these results are doubtful; see the notes after them.", "structure": {"cell": {"a": 6.963, "b": 9.102, "c": 11.438, "alpha": 91.38, "beta": 101.1, "gamma": 106.98}, "sites": [["Sr", "2i", 0.2076, 0.2133, 0.4961], ["P", "2i", 0.0044, 0.3485, 0.9123], ["P", "2i", 0.0325, 0.8923, 0.1502], ["P", "2i", 0.0416, 0.4381, 0.3343], ["P", "2i", 0.0869, 0.7656, 0.7945], ["P", "2i", 0.1257, 0.9017, 0.3437], ["P", "2i", 0.2319, 0.5812, 0.2228], ["P", "2i", 0.2555, 0.4922, 0.6722], ["P", "2i", 0.2696, 0.8766, 0.667], ["P", "2i", 0.3216, 0.983, 0.086], ["P", "2i", 0.3039, 0.4584, 0.87], ["P", "2i", 0.3333, 0.6927, 0.9383], ["P", "2i", 0.366, 0.7934, 0.3471], ["P", "2i", 0.384, 0.23, 0.1303], ["P", "2i", 0.4458, 0.0907, 0.7794], ["P", "2i", 0.4787, 0.7163, 0.6717]], "relaxed_in": "r²SCAN+rVV10", "starting_structure": "a guess, made by putting other elements into another crystal's structure, and relaxing or resizing it with learned potentials"}, "values": {"sites": {"Sr": {"Vzz_1e21_V_per_m2": -4.38, "asymmetry": 0.36, "Vzz_axis": "at 30° to its shortest bond (to P)", "isotope": "87Sr", "quadrupole_coupling_size_MHz": 32.3, "highest_NQR_line_MHz": 5.33}, "P1": {"Vzz_1e21_V_per_m2": -8.43, "asymmetry": 0.36}, "P2": {"Vzz_1e21_V_per_m2": -9.39, "asymmetry": 0.11}, "P3": {"Vzz_1e21_V_per_m2": -8.22, "asymmetry": 0.33}, "P4": {"Vzz_1e21_V_per_m2": -7.55, "asymmetry": 0.02}, "P5": {"Vzz_1e21_V_per_m2": 10.7, "asymmetry": 0.96}, "P6": {"Vzz_1e21_V_per_m2": -8.3, "asymmetry": 0.1}, "P7": {"Vzz_1e21_V_per_m2": -8.67, "asymmetry": 0.18}, "P8": {"Vzz_1e21_V_per_m2": -7.68, "asymmetry": 0.34}, "P9": {"Vzz_1e21_V_per_m2": -8.74, "asymmetry": 0.44}, "P10": {"Vzz_1e21_V_per_m2": -8.42, "asymmetry": 0.43}, "P11": {"Vzz_1e21_V_per_m2": -7.47, "asymmetry": 0.35}, "P12": {"Vzz_1e21_V_per_m2": -9.6, "asymmetry": 0.08}, "P13": {"Vzz_1e21_V_per_m2": -8.25, "asymmetry": 0.41}, "P14": {"Vzz_1e21_V_per_m2": -8.48, "asymmetry": 0.13}, "P15": {"Vzz_1e21_V_per_m2": -8.61, "asymmetry": 0.15}}}, "ground_state": {"method": "r²SCAN+rVV10", "program": "dft", "energy_above_hull_meV_per_atom": 38, "magnetic_order": "none"}, "notes_on_the_results": {"notes": ["At P1, P2, P3, P4, P5, P6, P7, P8, P9, P10, P11, P12, P13, P14 and P15, a coarser mesh of k-points may change the gradient by up to a quarter, or by 0.04 × 10²¹ V/m² where it is small.", "Where the asymmetry is near 1, Vzz's sign and axis say little.", "The remaining notes are on the crystal's structure and ground state.", "The ground state's Fermi level lies about 0.7 eV above a gap of about 0.8 eV, with 2 electrons between them for every 32 atoms."]}, "run_times": {"this_property": ["r²SCAN+rVV10 single point with electric field gradients, 2 runs (32 atoms): 20 s (90 k-points) and 49 s (168 k-points) on 16 vCPUs (AMD EPYC)."]}}